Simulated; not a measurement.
{"formula": "Ca8NiCu2", "space_group": "C2/m", "property": "electric field gradients and quadrupole couplings", "method": {"name": "r²SCAN+rVV10", "program": "our DFT code", "known_error": "In our tests on 74 crystals, 83 quadrupole couplings of various elements lay typically 10% from the measured ones, and within 25% four times in five, though small ones can be far off."}, "notes": ["The gradients are for atoms at rest. Vzz is the tensor's principal value of largest size. A coupling is the size of eQVzz/h, for the isotope's tabulated quadrupole moment Q (Stone, IAEA, INDC(NDS)-0833, 2021). A site's number counts its element's sites in the structure's order.", "The gradient at Ni is less sure than the known error says. In our repeats of gradients over 0.3 × 10²¹ V/m² that passed our other checks, our DFT code's and VASP's sizes differed by over a quarter at 17 of 48 sites of Ni and 12 of 44 of Ir, against 4% of all others."], "caution": "Some of these results are doubtful; see the notes after them.", "values": {"sites": {"Ca1": {"Vzz_1e21_V_per_m2": 1.17, "asymmetry": 0.62, "isotope": "43Ca", "quadrupole_coupling_size_MHz": 1.16, "highest_NQR_line_MHz": 0.238}, "Ca2": {"Vzz_1e21_V_per_m2": -1.06, "asymmetry": 0.82, "isotope": "43Ca", "quadrupole_coupling_size_MHz": 1.05, "highest_NQR_line_MHz": 0.208}, "Ca3": {"Vzz_1e21_V_per_m2": 1.36, "asymmetry": 0.44, "isotope": "43Ca", "quadrupole_coupling_size_MHz": 1.34, "highest_NQR_line_MHz": 0.282}, "Ni": {"Vzz_1e21_V_per_m2": -1.1, "asymmetry": 0.17, "isotope": "61Ni", "quadrupole_coupling_size_MHz": 4.31, "highest_NQR_line_MHz": 2.17}, "Cu": {"Vzz_1e21_V_per_m2": 2.27, "asymmetry": 1.0, "isotope": "63Cu", "quadrupole_coupling_size_MHz": 12.1, "highest_NQR_line_MHz": 6.96}}}, "structure": {"cell": {"a": 13.298, "b": 7.4, "c": 7.441, "beta": 91.09}, "sites": [["Ca", "4i", 0.2007, 0, 0.1146], ["Ca", "4i", 0.2913, 0, 0.6104], ["Ca", "8j", 0.0416, 0.2504, 0.7506], ["Ni", "2a", 0, 0, 0], ["Cu", "4i", 0.0876, 0, 0.4514]], "relaxed_in": "r²SCAN+rVV10", "starting_structure": "a calculated one from the Alexandria database"}, "ground_state": {"method": "r²SCAN+rVV10", "program": "our DFT code", "energy_above_hull_meV_per_atom": 94, "magnetic_order": "none"}, "notes_on_the_results": {"notes": ["By Löwdin's projections, Cu's d orbitals hold 9.78 electrons, and dxy + dx²−y² − (dxz + dyz)/2 − dz² is +0.01, with z along the axis of Vzz. These counts move charge from anions to cations, so they compare only between sites with like neighbours, and to about 0.03 electron. A positive imbalance makes Vzz more positive, but uneven p orbitals, which aren't counted, often outweigh it.", "At Ca1, Ca2, Ca3 and Ni, a coarser mesh of k-points may change the gradient by up to a quarter, or by 0.04 × 10²¹ V/m² where it is small.", "Where the asymmetry is near 1, Vzz's sign and axis say little."]}, "run_times": {"this_property": ["Our DFT code, r²SCAN+rVV10 single point with electric field gradients, 2 runs (11 atoms): 25 s (288 k-points) and 34 s (560 k-points) on 16 vCPUs (Intel Xeon).", "Our DFT code, r²SCAN+rVV10 single point (11 atoms, 288 k-points): 26 s on 16 vCPUs (AMD EPYC).", "Together these used 23 vCPU-minutes."]}}